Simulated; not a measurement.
{"formula": "Tl2Ag2USe4", "space_group": "C2/m", "property": "refractive index and optical absorption", "method": {"name": "r²SCAN+rVV10 by independent particles, moved to HSE06's gap, without excitons, local fields, phonons or spin–orbit coupling", "program": "dft", "known_error": "We have no test on magnets, and in our tests on 54 other crystals with direct gaps over 1.2 eV, it missed the refractive index measured below the gap by 3% on average."}, "notes": ["Spin–orbit coupling, which is left out, splits a partly filled f shell, and may change the gap and this spectrum markedly.", "The onsets share the error of HSE06's gap. We have no test on such magnets, and in our tests on four magnetic dioxides of actinides HSE06 missed the measured gap by 0.3 eV on average.", "The remaining notes are on the crystal's structure and ground state.", "A crystal with this formula and space group has been made, but this one began from another, predicted structure, and needn't have the same arrangement of atoms.", "A partly filled 5f shell has several states in r²SCAN, and a calculation can end in one that is up to 0.1 eV per atom above the lowest, with another gap and another ranking of the magnetic orders.", "The ground state's moments on uranium are the spins alone, without the orbital moments that spin–orbit coupling brings. The real moments on uranium, and their order, may be quite different, or they may vanish.", "r²SCAN puts the filled 5f levels of uranium too high and the empty ones too low, so the real gap may be much wider than r²SCAN's.", "With spin–orbit coupling a gap in r²SCAN+rVV10 is usually too narrow, so it needn't be nearer the real one than the gap without.", "r²SCAN+rVV10 can choose the wrong magnetic order, or give one to a crystal that really has none."], "caution": "Some of these results are doubtful; see the notes after them.", "values": {"refractive_index_at_long_wavelengths": 2.87, "electronic_permittivity": 8.24, "refractive_index_at_589_nm": 3.23, "refractive_index_at_589_nm_by_polarisation": {"at 22° from c": 3.12, "at 28° from b": 3.25, "at 30° from a": 3.31}, "birefringence_at_long_wavelengths": 0.112, "birefringence_at_589_nm": 0.186, "abbe_number": null, "onset_of_direct_absorption_at_1_per_μm_eV": 1.86, "onset_above_band_gap_eV": 0.09, "onset_of_direct_absorption_at_10_per_μm_eV": 2.67, "direct_absorption_at_589_nm_per_μm": 2.1, "efficiency_of_an_ideal_solar_cell_0.5_μm_thick_by_direct_absorption_percent": 22.6}, "structure": {"cell": {"a": 15.281, "b": 4.238, "c": 7.852, "beta": 111.31}, "sites": [["Tl", "4i", 0.135, 0, 0.5756], ["Ag", "4i", 0.3174, 0, 0.0162], ["U", "2a", 0, 0, 0], ["Se", "4i", 0.1969, 0, 0.2064], ["Se", "4i", 0.4926, 0, 0.2426]], "relaxed_in": "r²SCAN+rVV10", "starting_structure": "a calculated one from the Alexandria database"}, "ground_state": {"method": "r²SCAN+rVV10", "program": "dft", "energy_above_hull_meV_per_atom": 14, "magnetic_order": "antiferromagnetic"}, "notes_on_the_results": {"notes": ["Every transition is moved up by 0.99 eV, which makes the least direct gap 1.85 eV, as in HSE06. The band gap in HSE06 is 1.77 eV, and without phonons nothing is absorbed between the two.", "The transition across r²SCAN+rVV10's least direct gap is weak: its Kane energy 2|p|²/m is 0.07 eV, as a mean over polarisations. The first transition at that point whose mean Kane energy is 1 eV or more lies 2.09 eV higher.", "Some polarisation reaches 1 per μm at 1.85 eV, and at 1.93 eV all of them do, a spread of 0.09 eV. The first polarisation lies at 47° from a and the last at 36° from b, 77° apart.", "Up to 9 eV, the mean ε₂, smoothed by 0.1 eV, has peaks of 0.79 at 2.0 eV and 13 at 4.7 eV.", "Light of 589 nm lies above the direct gap, so the index there is the real part of a complex one, which we haven't tested and which can change fast with the wavelength. The mean index rises by 0.3308 from 656 to 486 nm, for an Abbe number of 6.7, which doesn't count, since the crystal absorbs at or near those wavelengths.", "Sunlight (AM1.5G) offers 20.5 mA/cm² above the band gap of 1.77 eV, of which a film 500 nm thick on a mirror, with no reflection at its front, absorbs 16.7 by direct transitions. With only the radiative loss of a perfect absorber with that gap, a film's efficiency would be 22.6%. That is as uncertain as the absorption near the edge.", "The shift exceeds the gap that it corrects, so the strength of the absorption near the edge is uncertain. Where that absorption is strong, the index is uncertain too, even at long wavelengths. In a magnet one shift for all transitions is crude, and those within an ion's own shell, which colour many such crystals, are missing. Its magnetic order, with its orbitals, has less symmetry than the given structure, and so adds to any difference between polarisations. Domains, or warmth, would average that part out. With Tl and uranium, spin–orbit coupling could lower the edge by anything from almost nothing to about 1.2 eV, and no value from this spectrum is corrected for that. If p, d or f levels of Tl and uranium form a band edge, spin–orbit coupling mixes them, which can brighten a weak or forbidden transition, though not one that parity forbids, and can shrink the spread between polarisations. r²SCAN+rVV10 misplaces the f levels of uranium, so the transitions from or to them are unreliable.", "The remaining notes are on the crystal's structure and ground state.", "The crystal lies 14 meV per atom above another structure of this formula, a measured one (COD 4325666) in space group C2/m too but with its atoms arranged differently.", "The ground state's band edges weren't searched for again with spin–orbit coupling, so its gap with that may be too wide."]}, "run_times": {"this_property": ["HSE06 single point with band energies, 2 runs (18 atoms, 18 k-points, bands at 9 k-points, spin-polarised): 26 to 68 min each on 16 vCPUs (AMD EPYC).", "PBEsol+U single point, 2 runs (18 atoms, 8 k-points, spin-polarised): 35 s to 8.1 min each on 4 vCPUs (Intel Xeon).", "PBEsol+U search for the lowest filling of the orbitals (18 atoms, 8 k-points, spin-polarised, light settings): 10 min on 4 vCPUs (Intel Xeon).", "r²SCAN+rVV10 single point with independent-particle optics, with its SCF unconverged, 2 runs (18 atoms, 100 k-points, 110 empty bands, spin-polarised): 2.9 to 16 min each on 16 vCPUs.", "r²SCAN+rVV10 single point with independent-particle optics (18 atoms, 100 k-points, 110 empty bands, k·p interpolation between the k-points, spin-polarised): 1.9 h on 32 vCPUs (Intel Xeon).", "r²SCAN+rVV10 single point with independent-particle optics (18 atoms, 100 k-points, 1 k-point for the optics, 52 empty bands, spin-polarised): 61 min on 16 vCPUs (Intel Xeon).", "Together these used 107 vCPU-hours."]}}